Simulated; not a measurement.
{"formula": "LiCl", "space_group": "P6_3mc", "property": "Raman spectrum", "method": {"name": "harmonic modes at Γ, from force constants, Born charges and Raman tensors by perturbation theory in r²SCAN, with Placzek's formula for a powder's areas at 532 nm and 300 K, off resonance", "program": "The DFT code, with our own scripts for the modes, their symmetries and their areas", "known_error": "In our tests on 40 insulators, half of 110 measured Raman lines were met within 1.4%, and nine in ten within 7%; the line of largest area was the one that is measured strongest in 8 of 10 crystals (whose spectra we took from memory), and no efficiency was set against a measured one."}, "notes": ["Strongest means of largest area. Widths aren't calculated, and a narrow line may stand taller.", "Only a few kinds of bond are examined in naming a mode's motion, so it may also stretch others.", "Stability away from Γ wasn't calculated.", "The remaining notes are on the crystal's structure and ground state.", "The gap of a halide in r²SCAN is typically 25 to 35% too narrow, by our tests."], "caution": "Some of these results are doubtful; see the notes after them.", "values": {"lines_allowed_by_symmetry": 4, "strongest_line_cm-1": 312, "strongest_line_percent_of_area": 38, "strongest_line_efficiency_1e-9_per_cm_per_sr": 2.7, "total_efficiency_1e-9_per_cm_per_sr": 7.3, "lines": [{"frequency_cm-1": 75, "symmetry": "E2", "area_percent_of_strongest": 55, "kinetic_energy_and_motion": "Cl 85%, Li 15%"}, {"frequency_cm-1": 312, "symmetry": "A1", "area_percent_of_strongest": 100, "kinetic_energy_and_motion": "Li 84%, Cl 16%; stretches Li–Cl"}, {"frequency_cm-1": 325, "symmetry": "E2", "area_percent_of_strongest": 67, "kinetic_energy_and_motion": "Li 85%, Cl 15%; stretches Li–Cl"}, {"frequency_cm-1": 330, "symmetry": "E1", "area_percent_of_strongest": 45, "kinetic_energy_and_motion": "Li 84%, Cl 16%; stretches Li–Cl"}], "optical_modes_by_where_symmetry_allows_them": {"Raman": "2E2", "Raman and infrared": "A1 + E1", "neither Raman nor infrared": "2B1"}, "mean_electronic_permittivity": 2.39}, "measured": ["Measured on LiCl (Fm-3m): electronic permittivity 2.75.", "Measured on LiCl (Fm-3m): electronic permittivity 2.7 (table mostly at 300 K).", "Measured on LiCl (rocksalt, Fm-3m): electronic permittivity 2.7 (long-wavelength electronic)."], "structure": {"cell": {"a": 3.895, "c": 6.227}, "sites": [["Li", "2b", "1/3", "2/3", 0], ["Cl", "2b", "1/3", "2/3", 0.3811]], "relaxed_in": "r²SCAN", "starting_structure": "a calculated one from the Materials Cloud three-dimensional crystals database, as copied in the data set Massive Atomic Diversity"}, "ground_state": {"method": "r²SCAN", "program": "dft", "energy_above_hull_meV_per_atom": 0, "magnetic_order": "none"}, "notes_on_the_results": {"notes": ["The line at 325 cm⁻¹ is 67% as strong as the strongest, so the calculation's error could make them change places.", "In the vibration at 312 cm⁻¹, with the largest move of an atom taken as 0.1 Å, the first-order changes of length include −0.04 to +0.12 Å for Li–Cl (2.37 Å long).", "Polar modes are given at their transverse frequencies, with only the Raman area that is scattered within about 15 cm⁻¹ of those. Their longitudinal and oblique waves scatter at other frequencies, up to 445 cm⁻¹, and are left out of the lines, the total and the shares."]}, "run_times": {"this_property": ["r²SCAN DFPT Γ-point phonons, permittivity and Born charges with their ground state (4 atoms, 144 k-points, further k-points of its own for the field's response): 12 s on 4 vCPUs (Intel Xeon 6975P-C).", "r²SCAN DFPT Raman tensors and χ⁽²⁾ with their ground state (4 atoms, 48 k-points, 144-point k-mesh for the density and further k-points of its own for the field's response): 13 s on 16 vCPUs (AMD EPYC).", "Together these used 4.3 vCPU-minutes."]}}